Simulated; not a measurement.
{"formula": "Ca2Zn2Ga3", "space_group": "C2/m", "property": "orbital make-up of the electronic states", "method": {"name": "r²SCAN, with Löwdin's projections of the states", "program": "our DFT code", "known_error": "In our tests on 61 crystals, our DFT code and VASP agreed within 0.05 eV on a centre and 1 point on a share nine times in ten, but another choice of orbitals often changes a share by 10 to 60% of itself, and typically moves a centre by 0.1 eV, or by 0.3 for an early metal's d and 0.7 for a metal's p."}, "notes": ["Our DFT code projects the states on free atoms' orbitals, made orthogonal by Löwdin's method, and our own script averages over energy, so counts and shares are approximate.", "A shell's centre is the mean energy of the middle 80% of its filled states, over all its element's atoms, and its marks are the means around their 10% and 90% points. Its count includes its share of the bonds, so a formally empty shell has one too.", "In our tests against measurement (in arXiv:1505.05245 and arXiv:2007.11150), r²SCAN put the d states of Zn and Cd 1.6 to 3.2 eV too high.", "Energies are from the Fermi level, and states are counted down to −17 eV. A shell may have gaps between its marks, so its centre is a mean and needn't be a level. Weight in a distant band can pull a mark far out, and the centre too.", "Densities of states are of both spins, and are converged to about 5%, except beside narrow peaks and in dips. Those at the Fermi level are averaged over about 0.1 eV, so beside a steep edge they take in its tail.", "The rest of the states lies in shells that aren't named, such as most elements' outer s, or in no orbital, as between the atoms. Most metals' empty p shells aren't projected on, so their neighbours' counts and shares take in part of that weight.", "The empty d shell of Ca is projected on for the shares, and not for the counts.", "The d shell of Ca is wide enough to take in part of the neighbours' states, so its weight at the Fermi level can be too high."], "structure": {"cell": {"a": 10.908, "b": 4.304, "c": 6.72, "beta": 116.67}, "sites": [["Ca", "4i", 0.3488, 0, 0.2262], ["Zn", "4i", 0.3519, 0, 0.7345], ["Ga", "2a", 0, 0, 0], ["Ga", "4i", 0.0913, 0, 0.4269]], "relaxed_in": "r²SCAN", "starting_structure": "a calculated one from the Alexandria database"}, "values": {"filled_shells": {"Zn 3d": {"electrons_per_atom": 10.0, "centre_eV": -7.42, "lower_mark_eV": -7.7, "upper_mark_eV": -7.2}, "Ga 4s": {"electrons_per_atom": 1.3, "centre_eV": -6.4, "lower_mark_eV": -9.2, "upper_mark_eV": -2.0}, "Ga 4p": {"electrons_per_atom": 3.0, "centre_eV": -2.72, "lower_mark_eV": -6.9, "upper_mark_eV": -0.5}}, "states_at_the_fermi_level_per_eV_per_atom": 0.41, "mean_states_per_eV_per_atom_in_ranges_from_the_fermi_level": {"−1.5 to 0 eV": 0.46, "−0.3 to 0 eV": 0.44, "0 to 0.3 eV": 0.37, "0 to 1.5 eV": 0.32}, "shares_at_the_fermi_level_percent": {"Ga 4p": 43, "Ca 3d": 34, "Ga 4s": 5, "Zn 3d": 1, "the rest": 17}, "states_at_the_fermi_level_per_eV_per_atom_of_its_element": {"Ca 3d": 0.49, "Zn 3d": 0.012, "Ga 4s": 0.05, "Ga 4p": 0.42}}, "ground_state": {"method": "r²SCAN", "program": "our DFT code", "energy_above_hull_meV_per_atom": 105, "magnetic_order": "none"}, "notes_on_the_results": {"notes": ["Within 1.5 eV of the Fermi level the density of states, per eV and atom and averaged over about 0.1 eV, is highest (0.53) at the lower end of that range. Within 1.5 eV of the Fermi level it is lowest (0.25) at +0.75 eV."]}, "run_times": {"this_property": ["Our DFT code, r²SCAN single point with density of states, 2 runs (7 atoms, 486 k-points, 3,179-point k-mesh for the density of states): 31 to 35 s each on 16 vCPUs (AMD EPYC).", "Of these, the runs added for the analysis of the shells (methods run: r²SCAN) used 9.3 vCPU-minutes.", "Of these, the runs added for the analysis of the Fermi level (methods run: r²SCAN) used 8.3 vCPU-minutes.", "A calculation may also rest on runs that weren't added for it."]}}